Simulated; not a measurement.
{"formula": "Al2W3O12", "space_group": "Pbcn", "property": "relaxed structure and ground state", "method": {"name": "PBE0", "program": "dft", "in_general": "The crystal is relaxed with density functional theory in a plane-wave PAW code, using PBE0, a hybrid functional with a quarter of exact exchange, with spin. DFT starts from a learned potential's guess (PET-MAD or PET-OMat) where that lies near the starting structure, and from the starting structure too where the guess goes far. A few collinear magnetic orders are tried wherever a moment survives, and the relaxation keeps the starting symmetry unless such an order lowers it. All this is at 0 K, for perfectly ordered crystals, without zero-point energy, spin–orbit coupling, a Hubbard U or long-range dispersion forces. Here r²SCAN relaxes each crystal first and searches its magnetic orders. PBE0 then relaxes it again on a coarser k-mesh, and its energy is corrected to the usual mesh by the change that r²SCAN shows between the two. In HSE06, where we tested it, that leaves an error of about 2 meV per atom in an insulator, and up to 20 in a metal. Where both functionals give a crystal no moments and a gap of over 0.15 eV, and r²SCAN shows that the coarser mesh displaces its structure, that is corrected in the same way."}, "values": {"volume_Å3_per_atom": 15.57, "density_g_per_cm3": 5.0, "formation_energy_eV_per_atom": -2.446, "band_gap_eV": 6.97, "least_direct_gap_eV": 7.03, "magnetic_order": "none"}, "structure": {"cell": {"a": 12.703, "b": 9.088, "c": 9.17}, "sites": [["Al", "8d", 0.1184, 0.2502, 0.033], ["W", "4c", 0, 0.5262, 0.25], ["W", "8d", 0.1444, 0.1067, 0.3844], ["O", "8d", 0.0227, 0.1846, 0.4337], ["O", "8d", 0.0681, 0.3624, 0.8755], ["O", "8d", 0.0918, 0.4133, 0.1584], ["O", "8d", 0.1394, 0.0853, 0.9123], ["O", "8d", 0.1649, 0.1414, 0.1969], ["O", "8d", 0.2451, 0.185, 0.4921]], "relaxed_in": "PBE0", "starting_structure": "a calculated one from the Materials Project", "before_relaxation": {"space_group": "Pbcn", "cell": {"a": 12.608, "b": 9.087, "c": 9.165}, "sites": [["Al", "8d", 0.1197, 0.2502, 0.035], ["W", "4c", 0, 0.524, 0.25], ["W", "8d", 0.1449, 0.1025, 0.3806], ["O", "8d", 0.02, 0.1808, 0.4262], ["O", "8d", 0.0644, 0.365, 0.8827], ["O", "8d", 0.0966, 0.4091, 0.1653], ["O", "8d", 0.14, 0.0914, 0.9075], ["O", "8d", 0.1708, 0.1366, 0.1924], ["O", "8d", 0.2445, 0.1818, 0.4933]]}}, "notes_on_the_results": {"notes": ["Relaxed Al₂W₃O₁₂: space group Pbcn, 68 atoms in the primitive cell, 15.57 Å³ per atom, 5.00 g/cm³", "Neighbours: Al has 6 O at 1.87 to 1.91 Å [AlO₆ octahedron]. W1 and W2 have 4 O at 1.76 to 1.77 Å [WO₄ tetrahedron]. O1, O2, O3, O4, O5 and O6 have 1 W at 1.76 to 1.77 Å and 1 Al at 1.87 to 1.91 Å (W–O–Al 145 to 172°). The shortest Al–W distance is 3.49 Å.", "Formation energy: −2.446 eV per atom, from fcc Al (space group Fm-3m), bcc W (space group Im-3m) and O₂ molecules.", "Magnetism: no moments.", "r²SCAN had relaxed the crystal to 15.41 Å³ per atom.", "Band gap (PBE0): 6.97 eV, indirect, from Γ to a point near k = (0, 0.42, 0). At their nearest, the two edges' k-points lie 0.29 Å⁻¹ apart. The least direct gap is 7.03 eV, at Γ. On this structure r²SCAN's gap is 5.09 eV, and its least direct gap is 5.14 eV. Here k is in the reciprocal axes of the conventional cell."]}, "run_times": {"this_calculation": ["The learned potential PET-MAD, first guess at the structure, which DFT may not use (68 atoms): 32 s on 4 vCPUs (AMD EPYC).", "r²SCAN single point, 3 runs (68 atoms): from 16 s (8 k-points, spin-polarised) to 25 s (36 k-points) on 16 vCPUs, summing to 62 s.", "r²SCAN single point (68 atoms, 4 k-points): 17 s on 4 vCPUs (AMD EPYC).", "r²SCAN relaxation (68 atoms, 8 k-points, 5 steps): 22 s on 16 vCPUs (AMD EPYC).", "PBE0 relaxation (68 atoms, 4 k-points, 5 steps): 63 s on 32 vCPUs (AMD EPYC).", "r²SCAN single point with band energies, 3 runs (68 atoms, 8 k-points): from 31 s (bands at 7 k-points) to 46 s (bands at 48 k-points) on 16 vCPUs (AMD EPYC), summing to 1.9 min.", "PBE0 single point with band energies (68 atoms, 4 k-points, bands at 1 k-point): 37 s on 32 vCPUs (Intel Xeon).", "Together these used 1.8 vCPU-hours."]}}